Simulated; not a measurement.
{"formula": "La2RhIr3As4", "space_group": "P-4m2", "property": "magnetic moments under pressure", "method": {"name": "r²SCAN, from cells of slightly less and more volume with the shape and atoms relaxed, at 0 K", "program": "dft", "known_error": "In our tests of r²SCAN on three strongly magnetic metals, the net moment's fall with pressure was within 12% of the measured one in two of them, but three times too small in YFe₂, and in 29 crystals whose d ln m/d ln V was 1 or more, another meta-GGA found no magnetic order in half, and typically differed by a factor of two in the rest."}, "notes": ["The values leave out spin–orbit coupling.", "The remaining notes are on the crystal's structure and ground state.", "The magnetic orders were compared without spin–orbit coupling, which is strong on Rh, and can change which is lowest."], "caution": "The crystal's structure or ground state is in some doubt; see the notes after the results.", "structure": {"cell": {"a": 4.363, "c": 9.847}, "sites": [["La", "2g", 0, 0.5, 0.2554], ["Rh", "1a", 0, 0, 0], ["Ir", "1b", 0.5, 0.5, 0], ["Ir", "2g", 0, 0.5, 0.6148], ["As", "1c", 0.5, 0.5, 0.5], ["As", "1d", 0, 0, 0.5], ["As", "2g", 0, 0.5, 0.8657]], "relaxed_in": "r²SCAN", "starting_structure": "a calculated one from the Alexandria database"}, "values": {"log_moment_slope_with_log_volume": 4.12, "hydrostatic_bulk_modulus_GPa": 155}, "ground_state": {"method": "r²SCAN", "program": "dft", "energy_above_hull_meV_per_atom": 2, "magnetic_order": "ferromagnetic", "kind_of_order_is_decided_in_this_method": false}, "notes_on_the_results": {"notes": ["With 2% less and more volume (steps of 0.02 in ln V), and the shape and atoms relaxed, in the same magnetic order, the pressure changes by +3.25 and −2.95 GPa, which is a bulk modulus of 155 GPa. Each 1% of volume changes a by 0.38% and c by 0.24%.", "The integral of the spin density's size, which is 0.07 μB per atom, changes by −8.26% when squeezed and by +8.23% when stretched, so d ln m/d ln V is 4.12. The net moment changes by −0.055 and +0.056 μB per formula unit.", "The remaining notes are on the crystal's structure and ground state.", "The magnetic order is undecided, since the lowest states are too close to rank with confidence. DFT often gives a metal weak moments that the real one lacks, so this one's may not be real."]}, "run_times": {"this_property": ["r²SCAN relaxation in a fixed cell, 5 runs (10 atoms, 486 k-points, spin-polarised): from 26 s (2 steps) to 57 s (4 steps) on 16 vCPUs (AMD EPYC), summing to 3.5 min."]}}